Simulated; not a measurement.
{"formula": "LaYV2O8", "space_group": "I-4m2", "property": "Pockels effect", "method": {"name": "r²SCAN perturbation theory for χ⁽²⁾, the Raman tensors, the Born charges and the vibrations at Γ, in a clamped cell at 0 K and at low optical frequency", "program": "The DFT code, with our own scripts for combining those by Veithen, Gonze and Ghosez's formula", "known_error": "In our tests on ten bulk crystals with gaps over 1.5 eV in r²SCAN, a main entry was typically 16% from the measured one and 0.6 to 1.3 times it, but three or four times off against films of AlN and GaN, and other entries were rougher."}, "notes": ["r is in Voigt's notation, with x, y and z along a, b and c. Symmetry gives the entries that aren't listed, and all change sign in the inverted crystal.", "Each largest value is over all polarisations of the light and directions of the field. The field's sense, which isn't given, is the one that makes r positive, and its parts' signs follow that.", "A field E changes the refractive index n by −n³rE/2.", "The remaining notes are on the crystal's structure and ground state.", "In our tests on thirteen oxides of pentavalent V, the gap in r²SCAN was from 13% narrower than the measured one to 30% wider, and more often wider."], "structure": {"cell": {"a": 7.304, "c": 6.412}, "sites": [["La", "2a", 0, 0, 0], ["Y", "2c", 0, 0.5, 0.25], ["V", "2b", 0, 0, 0.5], ["V", "2d", 0, 0.5, 0.75], ["O", "8i", 0.1848, 0, 0.6645], ["O", "8i", 0.3242, 0, 0.0747]], "relaxed_in": "r²SCAN", "starting_structure": "a guess, made by putting other elements into another crystal's structure, and relaxing or resizing it with learned potentials"}, "values": {"largest_r_pm_per_V": 0.74, "largest_n3r_pm_per_V": 5.26, "largest_n3r_over_the_permittivity_along_the_field_pm_per_V": 0.38, "of_the_largest_r": {"light_polarised": "along a", "field": "along c", "electrons_part_pm_per_V": 0.17, "ions_part_pm_per_V": 0.57, "clamped_permittivity_along_the_field": 15.5, "vibrations_that_give_most": [{"frequency_cm-1": 818, "part_pm_per_V": -0.89, "kinetic_energy": "64% on O and 35% on V"}, {"frequency_cm-1": 206, "part_pm_per_V": 0.83, "kinetic_energy": "45% on O, 35% on Y and 14% on V"}, {"frequency_cm-1": 795, "part_pm_per_V": 0.75, "kinetic_energy": "61% on O and 39% on V"}]}, "of_the_largest_n3r_over_the_permittivity": {"light_polarised": "at θ = 54° from z and φ = 0° from x", "field": "at θ = 59° from z and φ = 0° from x", "refractive_index": 1.981, "r_pm_per_V": 0.57, "electrons_part_pm_per_V": 0.17, "ions_part_pm_per_V": 0.4, "clamped_permittivity_along_the_field": 11.7, "vibrations_that_give_most": [{"frequency_cm-1": 174, "part_pm_per_V": 0.42, "kinetic_energy": "55% on Y, 25% on O and 19% on V"}, {"frequency_cm-1": 237, "part_pm_per_V": -0.4, "kinetic_energy": "58% on O, 25% on V and 15% on La"}]}, "r_pm_per_V": {"r13": 0.74, "r51": 0.39}, "electrons_parts_pm_per_V": {"r13": 0.17, "r51": 0.14}, "ions_parts_pm_per_V": {"r13": 0.57, "r51": 0.25}, "refractive_indices_for_light_polarised": {"across c": 1.921, "along c": 2.116}}, "ground_state": {"method": "r²SCAN", "program": "dft", "energy_above_hull_meV_per_atom": 18, "magnetic_order": "none"}, "notes_on_the_results": {"notes": ["The electrons' response keeps r²SCAN's own gap, which is about 3.4 eV on its k-mesh, though a mesh can miss the band edges. The cell is clamped, as above its acoustic resonances, so the part that a piezoelectric strain adds is left out.", "The product n³r is largest for about the same light and field as r."]}, "run_times": {"this_property": ["r²SCAN DFPT Raman tensors and χ⁽²⁾ with their ground state (12 atoms, 3×3×3 k-mesh, 4×4×4 k-mesh for the density and further k-points of its own for the field's response): 24 s on 16 vCPUs (AMD EPYC).", "r²SCAN DFPT Γ-point phonons, permittivity and Born charges with their ground state (12 atoms, 4×4×4 k-mesh, further k-points of its own for the field's response): 19 s on 16 vCPUs (AMD EPYC).", "Together these used 11 vCPU-minutes."]}}